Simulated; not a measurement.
{"formula": "K3NaMo2O8", "space_group": "C2/c", "property": "Raman spectrum", "method": {"name": "harmonic modes at Γ, from force constants, Born charges and Raman tensors by perturbation theory in r²SCAN, with Placzek's formula for a powder's areas at 532 nm and 300 K, off resonance", "program": "The DFT code, with our own scripts for the modes, their symmetries and their areas", "known_error": "In our tests on 40 insulators, half of 110 measured Raman lines were met within 1.4%, and nine in ten within 7%; the line of largest area was the one that is measured strongest in 8 of 10 crystals (whose spectra we took from memory), and no efficiency was set against a measured one."}, "notes": ["Strongest means of largest area. Widths aren't calculated, and a narrow line may stand taller.", "Only a few kinds of bond are examined in naming a mode's motion, so it may also stretch others.", "The remaining notes are on the crystal's structure and ground state.", "In a wide-gap oxide of Ti, V, Nb, Ta, Mo or W, the gap in r²SCAN is typically 0 to 15% below the measured edge of absorption, by our tests."], "structure": {"cell": {"a": 10.372, "b": 6.02, "c": 15.19, "beta": 89.42}, "sites": [["K", "4e", 0, 0.0665, 0.25], ["K", "8f", 0.1733, 0.473, 0.5844], ["Na", "4a", 0, 0, 0], ["Mo", "8f", 0.1611, 0.4754, 0.8612], ["O", "8f", 0.0733, 0.2259, 0.8764], ["O", "8f", 0.079, 0.3109, 0.4196], ["O", "8f", 0.1751, 0.4425, 0.2503], ["O", "8f", 0.1861, 0.0511, 0.0886]], "relaxed_in": "r²SCAN", "starting_structure": "a measured one from the Crystallography Open Database"}, "values": {"lines_allowed_by_symmetry": 39, "strongest_line_cm-1": 917, "strongest_line_percent_of_area": 33, "strongest_line_efficiency_1e-9_per_cm_per_sr": 120, "total_efficiency_1e-9_per_cm_per_sr": 360, "lines": [{"frequency_cm-1": 42, "symmetry": "Bg", "area_percent_of_strongest": null, "kinetic_energy_and_motion": "O 39%, Mo 34%, K 27%"}, {"frequency_cm-1": 45, "symmetry": "Ag", "area_percent_of_strongest": null, "kinetic_energy_and_motion": "Mo 39%, O 31%, K 30%; shifts MoO₄ groups"}, {"frequency_cm-1": 51, "symmetry": "Ag", "area_percent_of_strongest": 8, "kinetic_energy_and_motion": "O 68%, Mo 20%; turns MoO₄ groups"}, {"frequency_cm-1": 59, "symmetry": "Ag", "area_percent_of_strongest": 1, "kinetic_energy_and_motion": "O 58%, Mo 29%"}, {"frequency_cm-1": 60, "symmetry": "Bg", "area_percent_of_strongest": 3, "kinetic_energy_and_motion": "O 81%; turns MoO₄ groups"}, {"frequency_cm-1": 67, "symmetry": "Bg", "area_percent_of_strongest": 4, "kinetic_energy_and_motion": "O 55%, K 23%, Mo 22%"}, {"frequency_cm-1": 69, "symmetry": "Ag", "area_percent_of_strongest": 4, "kinetic_energy_and_motion": "O 69%, Mo 20%; turns MoO₄ groups"}, {"frequency_cm-1": 72, "symmetry": "Bg", "area_percent_of_strongest": 2, "kinetic_energy_and_motion": "O 55%, K 24%, Mo 21%"}, {"frequency_cm-1": 84, "symmetry": "Bg", "area_percent_of_strongest": "<1", "kinetic_energy_and_motion": "K 63%, O 26%"}, {"frequency_cm-1": 96, "symmetry": "Ag", "area_percent_of_strongest": 4, "kinetic_energy_and_motion": "O 61%, K 34%; turns MoO₄ groups"}, {"frequency_cm-1": 96, "symmetry": "Bg", "area_percent_of_strongest": "<1", "kinetic_energy_and_motion": "K 41%, Mo 31%, O 28%"}, {"frequency_cm-1": 105, "symmetry": "Bg", "area_percent_of_strongest": 2, "kinetic_energy_and_motion": "K 79%, O 15%"}, {"frequency_cm-1": 110, "symmetry": "Ag", "area_percent_of_strongest": 8, "kinetic_energy_and_motion": "K 68%, O 23%"}, {"frequency_cm-1": 115, "symmetry": "Ag", "area_percent_of_strongest": 6, "kinetic_energy_and_motion": "K 55%, O 23%, Mo 23%"}, {"frequency_cm-1": 116, "symmetry": "Bg", "area_percent_of_strongest": 8, "kinetic_energy_and_motion": "K 77%"}, {"frequency_cm-1": 118, "symmetry": "Ag", "area_percent_of_strongest": 2, "kinetic_energy_and_motion": "O 45%, K 37%, Mo 18%"}, {"frequency_cm-1": 126, "symmetry": "Bg", "area_percent_of_strongest": 1, "kinetic_energy_and_motion": "O 55%, K 23%, Mo 22%"}, {"frequency_cm-1": 143, "symmetry": "Ag", "area_percent_of_strongest": 2, "kinetic_energy_and_motion": "K 61%, O 24%, Mo 15%"}, {"frequency_cm-1": 160, "symmetry": "Bg", "area_percent_of_strongest": "<1", "kinetic_energy_and_motion": "O 49%, K 41%"}, {"frequency_cm-1": 173, "symmetry": "Bg", "area_percent_of_strongest": "<1", "kinetic_energy_and_motion": "K 87%"}, {"frequency_cm-1": 182, "symmetry": "Ag", "area_percent_of_strongest": 4, "kinetic_energy_and_motion": "K 74%, O 19%"}, {"frequency_cm-1": 297, "symmetry": "Bg", "area_percent_of_strongest": 3, "kinetic_energy_and_motion": "O 83%, Mo 16%; bends MoO₄ groups"}, {"frequency_cm-1": 305, "symmetry": "Ag", "area_percent_of_strongest": 7, "kinetic_energy_and_motion": "O 89%; bends MoO₄ groups"}, {"frequency_cm-1": 311, "symmetry": "Ag", "area_percent_of_strongest": 36, "kinetic_energy_and_motion": "O 95%; bends MoO₄ groups"}, {"frequency_cm-1": 322, "symmetry": "Bg", "area_percent_of_strongest": 24, "kinetic_energy_and_motion": "O 98%; bends MoO₄ groups"}, {"frequency_cm-1": 327, "symmetry": "Ag", "area_percent_of_strongest": 10, "kinetic_energy_and_motion": "O 89%; bends MoO₄ groups"}, {"frequency_cm-1": 331, "symmetry": "Bg", "area_percent_of_strongest": 13, "kinetic_energy_and_motion": "O 91%; bends MoO₄ groups"}, {"frequency_cm-1": 345, "symmetry": "Ag", "area_percent_of_strongest": 6, "kinetic_energy_and_motion": "O 87%; bends MoO₄ groups"}, {"frequency_cm-1": 349, "symmetry": "Bg", "area_percent_of_strongest": 5, "kinetic_energy_and_motion": "O 85%; bends MoO₄ groups"}, {"frequency_cm-1": 356, "symmetry": "Bg", "area_percent_of_strongest": "<1", "kinetic_energy_and_motion": "O 84%, Mo 16%; bends MoO₄ groups"}, {"frequency_cm-1": 363, "symmetry": "Ag", "area_percent_of_strongest": 8, "kinetic_energy_and_motion": "O 82%, Mo 16%; bends MoO₄ groups"}, {"frequency_cm-1": 826, "symmetry": "Bg", "area_percent_of_strongest": 2, "kinetic_energy_and_motion": "O 80%, Mo 20%; stretches Mo–O antisymmetrically"}, {"frequency_cm-1": 827, "symmetry": "Ag", "area_percent_of_strongest": 4, "kinetic_energy_and_motion": "O 80%, Mo 20%; stretches Mo–O antisymmetrically"}, {"frequency_cm-1": 833, "symmetry": "Bg", "area_percent_of_strongest": 5, "kinetic_energy_and_motion": "O 79%, Mo 21%; stretches Mo–O antisymmetrically"}, {"frequency_cm-1": 835, "symmetry": "Ag", "area_percent_of_strongest": 3, "kinetic_energy_and_motion": "O 79%, Mo 21%; stretches Mo–O antisymmetrically"}, {"frequency_cm-1": 880, "symmetry": "Ag", "area_percent_of_strongest": 10, "kinetic_energy_and_motion": "O 79%, Mo 21%; stretches Mo–O antisymmetrically"}, {"frequency_cm-1": 914, "symmetry": "Bg", "area_percent_of_strongest": "<1", "kinetic_energy_and_motion": "O 96%; stretches Mo–O"}, {"frequency_cm-1": 917, "symmetry": "Ag", "area_percent_of_strongest": 100, "kinetic_energy_and_motion": "O 100%; stretches Mo–O symmetrically"}, {"frequency_cm-1": 937, "symmetry": "Bg", "area_percent_of_strongest": 3, "kinetic_energy_and_motion": "O 85%, Mo 15%; stretches Mo–O antisymmetrically"}], "optical_modes_by_where_symmetry_allows_them": {"Raman": "19Ag + 20Bg", "infrared": "21Au + 21Bu"}, "mean_electronic_permittivity": 2.66}, "ground_state": {"method": "r²SCAN", "program": "dft", "energy_above_hull_meV_per_atom": 1, "magnetic_order": "none"}, "notes_on_the_results": {"notes": ["Its lines under 50 cm⁻¹ aren't counted among the strongest, in the shares or in the efficiencies. They lie close to the laser's own line, and their areas go nearly as the inverse square of an unsure frequency. As calculated, and in percent of the strongest line above 50 cm⁻¹, those areas are 4 at 42 and 3 at 45 cm⁻¹.", "In the vibration at 917 cm⁻¹, with the largest move of an atom taken as 0.1 Å, the first-order changes of length include +0.08 to +0.10 Å for Mo–O (1.76 to 1.77 Å long), −0.10 to −0.07 Å for Na–O (2.38 to 2.43 Å long, and changing most at 2.38) and −0.08 to +0.01 Å for K–O (2.57 to 3.08 Å long, and changing most at 2.57).", "For the three strongest lines above 50 cm⁻¹, the sites with at least 15% of the kinetic energy are: O2 (27%), O4 (27%), O1 (25%) and O3 (20%) in the Ag line at 917 cm⁻¹; O3 (41%) and O4 (36%) in the Ag line at 311 cm⁻¹; O1 (35%), O4 (32%) and O3 (16%) in the Bg line at 322 cm⁻¹. An element's sites are numbered in the structure's order.", "A separate calculation of its harmonic spectrum, by frozen waves, found no imaginary mode at its own wavevectors."]}, "run_times": {"this_property": ["r²SCAN DFPT Γ-point phonons, permittivity and Born charges with their ground state (28 atoms, 24 k-points, further k-points of its own for the field's response): 2.0 min on 16 vCPUs (Intel Xeon).", "r²SCAN DFPT Raman tensors and χ⁽²⁾ with their ground state (28 atoms, 9 k-points, 32-point k-mesh for the density and further k-points of its own for the field's response): 85 s on 16 vCPUs (Intel Xeon).", "Together these used 55 vCPU-minutes."]}}